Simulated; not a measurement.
{"formula": "ScTi3", "space_group": "Pmmn", "property": "magnetic ground state among collinear orders", "method": {"name": "r²SCAN", "program": "dft", "known_error": "On metals with no moment on V to Ni or in an f shell in our tests, it told rightly whether a magnet has a net moment or is an antiferromagnet in 4 of 7, gave moments to 7 of 18 that have no magnetic order, and made weak magnets' moments several times too large. Its competing phases and elements may have used any of our builds. Put on one zero, their energies agreed within 0.13 meV per atom in nine of ten, but about one magnetic run in fifty ended in another state."}, "notes": ["The moments are spins alone, and a site's is that within a sphere whose radius is about 0.4 of its atom's shortest bond.", "A label such as Ti2 counts that element's sites, in the structure's order."], "caution": "Some of these results are doubtful; see the notes after them.", "structure": {"origin_choice": 2, "cell": {"a": 4.751, "b": 6.068, "c": 5.266}, "sites": [["Sc", "2a", 0.25, 0.25, 0.158], ["Ti", "2b", 0.25, 0.75, 0.1889], ["Ti", "4e", 0.25, 0.0046, 0.6611]], "relaxed_in": "r²SCAN", "starting_structure": "a calculated one from the Open Quantum Materials Database"}, "values": {"magnetic_order": "antiferromagnetic", "kind_of_order_is_decided_in_this_method": true, "net_moment_μB_per_formula_unit": 0.0, "site_moments_μB": {"Ti2": [0.56, -0.56]}, "list_of_orders": [{"order": "the ground state's order (spins opposed in all of the Ti2–Ti2 pairs at 2.88 Å)", "energy_meV_per_magnetic_atom": -1.1}, {"order": "spins opposed in all of the Ti2–Ti2 pairs at 2.88 Å and 1/3 of the Ti1–Ti2 pairs at 2.92 Å (0.2 to 0.5 μB on Ti)", "energy_meV_per_magnetic_atom": -0.7}, {"order": "spins opposed in none of the Ti2–Ti2 pairs at 2.88 Å and all of the Ti1–Ti2 pairs at 2.92 Å (0.2 μB on Ti)", "energy_meV_per_magnetic_atom": 0}]}, "ground_state": {"method": "r²SCAN", "program": "dft", "energy_above_hull_meV_per_atom": 72}, "notes_on_the_results": {"notes": ["By their coarse meshes of k-points, the list's energies can be several meV off.", "Spins are opposed in all of the Ti2–Ti2 pairs at 2.92 Å and in all at 2.98 Å. The spins form alternating (110) layers, 1.9 Å apart. DFT often gives a metal weak moments that the real one lacks, so this one's may not be real.", "This is the lowest state found from 27 collinear starts. The list's distances and energies, per magnetic atom, are from rougher runs with fewer k-points, on the structure relaxed from parallel spins. With the two compared states relaxed and with the full k-points, this state lies 3.0 meV per magnetic atom below the state that parallel spins led to. Some spins of a parallel start turned over by themselves, so there is no relaxed parallel state to compare with. The list leaves out the state without moments, which lies at +0.7. The atoms that count as magnetic here are 2/3 of the Ti."]}}